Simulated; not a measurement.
{"formula": "Ca8La", "space_group": "I4/mmm", "property": "orbital make-up of the electronic states", "method": {"name": "r²SCAN, with Löwdin's projections of the states", "program": "our DFT code", "known_error": "In our tests on 61 crystals, our DFT code and VASP agreed within 0.05 eV on a centre and 1 point on a share nine times in ten, but another choice of orbitals often changes a share by 10 to 60% of itself, and typically moves a centre by 0.1 eV, or by 0.3 for an early metal's d and 0.7 for a metal's p."}, "notes": ["Our DFT code projects the states on free atoms' orbitals, made orthogonal by Löwdin's method, and our own script averages over energy, so counts and shares are approximate.", "A shell's centre is the mean energy of the middle 80% of its filled states, over all its element's atoms, and its marks are the means around their 10% and 90% points. Its count includes its share of the bonds, so a formally empty shell has one too.", "Energies are from the Fermi level, and states are counted down to −12 eV, or −17 for La 5d. A shell may have gaps between its marks, so its centre is a mean and needn't be a level. Weight in a distant band can pull a mark far out, and the centre too.", "Densities of states are of both spins, and are converged to about 5%, except beside narrow peaks and in dips. Those at the Fermi level are averaged over about 0.1 eV, so beside a steep edge they take in its tail.", "The rest of the states lies in shells that aren't named, such as most elements' outer s, or in no orbital, as between the atoms. Most metals' empty p shells aren't projected on, so their neighbours' counts and shares take in part of that weight.", "The empty d shell of Ca is projected on for the shares, and not for the counts.", "The d shells of Ca and La are wide enough to take in part of the neighbours' states, so their weight in the filled states and at the Fermi level can be too high.", "The f shell of La is empty in the free atom, so its count is mixed in from other states, and its weight in the filled states and at the Fermi level depends much on the projection.", "The remaining notes are on the crystal's structure and ground state.", "r²SCAN can give a metal moments that are too large, or that the real one lacks, and can choose the wrong order."], "caution": "The crystal's structure or ground state is in some doubt; see the notes after the results.", "values": {"filled_shells": {"La 5d": {"electrons_per_atom": 3.1, "centre_eV": -0.68, "lower_mark_eV": -1.6, "upper_mark_eV": -0.2}, "La 4f": {"electrons_per_atom": 0.038, "centre_eV": null}}, "states_at_the_fermi_level_per_eV_per_atom": 0.88, "mean_states_per_eV_per_atom_in_ranges_from_the_fermi_level": {"−1.5 to 0 eV": 0.88, "−0.3 to 0 eV": 1.09, "0 to 0.3 eV": 0.86, "0 to 1.5 eV": 1.69}, "shares_at_the_fermi_level_percent": {"Ca 3d": 57, "La 5d": 14, "La 4f": 1, "the rest": 29}, "states_at_the_fermi_level_per_eV_per_atom_of_its_element": {"Ca 3d": 0.56, "La 5d": 1.08, "La 4f": 0.062}}, "structure": {"cell": {"a": 11.62, "c": 5.715}, "sites": [["Ca", "8h", 0.3356, 0.3356, 0], ["Ca", "8i", 0.3313, 0, 0], ["La", "2a", 0, 0, 0]], "relaxed_in": "r²SCAN", "starting_structure": "a calculated one from the Alexandria database"}, "ground_state": {"method": "r²SCAN", "program": "our DFT code", "energy_above_hull_meV_per_atom": 28, "magnetic_order": "antiferromagnetic"}, "notes_on_the_results": {"notes": ["La 4f's centre comes out at −0.42 eV, with marks at −1.3 and −0.1, but it holds too few electrons for those to be given as values.", "Within 1.5 eV of the Fermi level the density of states, per eV and atom and averaged over about 0.1 eV, is highest (3.76) at the upper end of that range. Within 1.5 eV of the Fermi level it is lowest (0.57) at the lower end of that range.", "The remaining notes are on the crystal's structure and ground state.", "In its magnetic order, a distortion shifts atoms by up to 0.06 Å, which is averaged out in the structure that is given."]}, "run_times": {"this_property": ["Our DFT code, r²SCAN single point with density of states, 2 runs (36 atoms, 48 k-points, 256-point k-mesh for the density of states, spin-polarised): 27 to 28 min each on 16 vCPUs (AMD EPYC).", "Of these, the runs added for the analysis of the shells (methods run: r²SCAN) used 7.2 vCPU-hours.", "Of these, the runs added for the analysis of the Fermi level (methods run: r²SCAN) used 7.5 vCPU-hours.", "A calculation may also rest on runs that weren't added for it."]}}